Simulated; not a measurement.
{"formula": "CaTiSn(PO4)3", "space_group": "R3c", "property": "refractive index and optical absorption", "method": {"name": "r²SCAN+U by independent particles, moved to HSE06's gap, without excitons, local fields, phonons or spin–orbit coupling", "program": "dft", "known_error": "We have no test on magnets, and in our tests on 54 other crystals with direct gaps over 1.2 eV, it missed the refractive index measured below the gap by 3% on average."}, "notes": ["In a magnet one shift for all transitions is crude, and those within an ion's own shell, which colour many such crystals, are missing.", "The onsets share the error of HSE06's gap. In our tests on seven magnetic oxides of Ti or V, HSE06's gap was 0.9 to 2.2 eV wider than the measured one.", "The remaining notes are on the crystal's structure and ground state.", "r²SCAN+U can choose the wrong magnetic order, or give one to a crystal that really has none.", "A U can give moments to a compound with one d electron that really has none, as it does the metal SrVO₃, and VO₂, whose ions really pair."], "caution": "The crystal's structure or ground state is in some doubt; see the notes after the results.", "values": {"refractive_index_at_long_wavelengths": 1.66, "electronic_permittivity": 2.77, "refractive_index_at_589_nm": 1.68, "refractive_index_at_589_nm_by_polarisation": {"across c": 1.67, "along c": 1.71}, "birefringence_at_long_wavelengths": 0.032, "birefringence_at_589_nm": 0.033, "abbe_number": null, "onset_of_direct_absorption_at_1_per_μm_eV": 2.95, "onset_above_band_gap_eV": 0.43, "onset_of_direct_absorption_at_10_per_μm_eV": 5.87, "direct_absorption_at_589_nm_per_μm": 0, "efficiency_of_an_ideal_solar_cell_0.5_μm_thick_by_direct_absorption_percent": 2.5}, "structure": {"cell": {"a": 8.71, "c": 21.933}, "sites": [["Ca", "6a", 0, 0, 0.0002], ["Ti", "6a", 0, 0, 0.1425], ["Sn", "6a", 0, 0, 0.3494], ["P", "18b", -0.003, 0.2917, 0.2455], ["O", "18b", 0.0022, 0.1981, 0.1883], ["O", "18b", 0.0201, 0.1835, 0.9136], ["O", "18b", 0.1442, 0.4569, 0.9713], ["O", "18b", 0.1624, 0.4764, 0.2467]], "relaxed_in": "r²SCAN+U (U = 1.4 eV on Ti)", "starting_structure": "a calculated one from the Materials Project"}, "ground_state": {"method": "r²SCAN+U", "program": "dft", "energy_above_hull_meV_per_atom": 17, "magnetic_order": "ferromagnetic", "kind_of_order_is_decided_in_this_method": false}, "notes_on_the_results": {"notes": ["Every transition is moved up by 0.90 eV, which makes the least direct gap 2.52 eV, as in HSE06. That is also its band gap.", "The transition across r²SCAN+U's least direct gap, at Γ, is forbidden or nearly so: its Kane energy 2|p|²/m is under 0.01 eV. No transition at that point up to 3.0 eV higher has a mean Kane energy of 1 eV.", "Direct absorption that is under 1 per μm, but can still matter in a thick piece, begins at the least direct gap of 2.52 eV.", "The polarisations' onsets lie close together: their spread, from where one reaches 1 per μm to where all do, is 0.02 eV.", "Up to 10 eV, the mean ε₂, smoothed by 0.1 eV, has peaks of 1.2 at 6.7 eV and 1.6 at 8.3 eV.", "The mean index rises by 0.0190 from 656 to 486 nm, for an Abbe number of 36.0, which doesn't count, since the crystal absorbs at or near those wavelengths.", "Sunlight (AM1.5G) offers 6.0 mA/cm² above the band gap of 2.52 eV, of which a film 500 nm thick on a mirror, with no reflection at its front, absorbs 1.3. With only the radiative loss of a perfect absorber with that gap, a film's efficiency would be 2.5%.", "The remaining notes are on the crystal's structure and ground state.", "The magnetic order is undecided, since the lowest states are too close to rank with confidence.", "The gap depends on the order: in r²SCAN+U and on the same k-points, another state, with opposed spins and no net moment, has a gap that is 0.06 eV wider."]}, "run_times": {"this_property": ["HSE06 single point with band energies (36 atoms, 16 k-points, bands at 2 k-points, spin-polarised): 1.7 min on 16 vCPUs (AMD EPYC).", "r²SCAN+U single point with independent-particle optics (36 atoms, 108 k-points, 249 bands, k·p interpolation between the k-points, spin-polarised): 1.9 min on 16 vCPUs (AMD EPYC).", "r²SCAN+U single point with independent-particle optics (36 atoms, 108 k-points, 1 k-point for the optics, 71 empty bands, spin-polarised): 85 s on 16 vCPUs (AMD EPYC).", "Together these used 81 vCPU-minutes."]}}